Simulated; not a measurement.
{"formula": "Sc", "space_group": "P6_3/mmc", "property": "the elastic constants, and the bulk, shear and Young's moduli", "method": {"name": "small strains, starting from the crystal as relaxed in optB88-vdW", "program": "VASP 6.6.1", "run_in": "optB88-vdW", "as_run": ["VASP strained the relaxed crystal, in optB88-vdW."], "in_general": "The cell is strained slightly along each independent direction, its atoms are relaxed, and the elastic constants are read from the stresses, in the ground state's own method and magnetic order. The moduli are Hill's means for a dense polycrystal at 0 K. They say how a perfect crystal gives at first, and nothing of when it yields or breaks. Our DFT code, VASP or ABINIT gives the forces and stresses, and our own scripts fit the constants to them. Outside our DFT code they also relax the atoms, and they correct VASP's stress for its cutoff."}, "notes": ["VASP strained the relaxed crystal, in optB88-vdW."], "structure": {"cell": {"a": 3.293, "c": 5.094}, "sites": [["Sc", "2c", "1/3", "2/3", 0.25]], "relaxed_in": "optB88-vdW", "starting_structure": "a measured one from the Crystallography Open Database"}, "values": {"bulk_modulus_in_GPa": 57, "shear_modulus_in_GPa": 33, "Young's_modulus_in_GPa": 83}, "notes_on_the_results": {"notes": ["Elastic constants in GPa (atoms relaxed under strains of about 2%, x along a and y in the plane of a and b): C₁₁ = 104, C₁₂ = 38.7, C₁₃ = 30.4, C₃₃ = 104, C₄₄ = 30.9.", "A polycrystal, by Hill's mean: bulk modulus 56.8 GPa, shear modulus 32.9 GPa, Young's modulus 82.8 GPa, Poisson's ratio 0.26."]}, "run_times": {"this_calculation": ["The learned potential PET-OMat, finite-difference Hessian to precondition DFT's relaxation, 4 runs (2 atoms): 1 to 9 s each on 4 vCPUs (AMD EPYC), summing to 20 s.", "VASP, optB88-vdW relaxation in a fixed cell for the elastic constants, 4 runs (2 atoms, 10,000 k-points): from 74 s (1 step) to 7.8 min (2 steps) on 16 vCPUs (AMD EPYC), summing to 18 min.", "Together these used 4.7 vCPU-hours."]}}